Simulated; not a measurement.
{"material": "amorphous SiO₂/largely crystalline HfO₂ with an oxide layer of 50% Be and 50% C, at 3.6×10¹⁴ cations/cm²", "family": "thinner and thicker dipole layers between amorphous silica and largely crystalline hafnia", "design": {"dopant": "Be", "codopant": "C", "share": 50, "cations": 4}, "added_cations_1e14_per_cm2": {"Be": 1.81, "C": 1.81}, "method": "Learned potentials made this structure. NEP89 quenched the two films, and PET-MAD relaxed them, and then, with every mass set to 25 u, melted the middle of the stack at 5000 K, held it at 3200 K for 4.5 ps, cooled it to 1400 K in 9 ps and then to 100 K, and relaxed it. r²SCAN at 500 eV (PAW, Γ point, dipole correction) then relaxed it for up to 12 steps, towards 0.12 eV/Å. Atoms tagged 0 stayed where the potentials put them, and those tagged 2 moved as one body. The undoped stacks' and crystalline oxides' values were calculated beforehand in the DFT code, with the same PAW files. A threshold shift is the vacuum step of a blank, which is the same stack with a layer of HfO₂, less this stack's. In trials with C alone, at eight cations a cell, no chain of bonds joined the silica to the hafnia in 12 of 16 cells. The shift of such a cell is that of two separate faces with the oxide between them, and not of a bonded gate stack. About half of the carbon was free CO₂. The blank's layer has as many cations as this one. What HSE06 adds to the blank is taken from a blank with eight. No cell was tested for whether bonds still join the silica to the hafnia.", "check_against_measurements": "At this dose the method failed its check. With La, Al and Y, mean shifts from the blank were 0.165 V off, where predicting no shift gives 0.166, though the three came out in the measured order. From the stack with no layer, which wasn't the check's zero, they were 0.05 V off. The measured values were interpolated or scaled from other doses, and the other elements and quantities are unchecked at this one. No measured shift was compared for Be. No measured shift was compared for C.", "limits": "There is no silicon channel, gate metal or fixed charge, and the layer was put at the interface by hand. The potentials have no explicit long-range electrostatics. PET-MAD's energies favour large dipoles more than r²SCAN's do, so it probably exaggerates differences between layers. The slab's free faces can set its gap. The melt's height is fixed by an assumed volume for each oxide, which the added thickness mostly repeats.", "note": "This is one small glass. Its step scatters from glass to glass by 0.6 to 1.2 V, depending on the layer, so only the mean of many is a prediction. A state's shares are as the DFT code divides it among the atoms, and another division would give other shares.", "zero_of_the_shifts": "The blank only adds HfO₂ to HfO₂, which should shift nothing, yet its vacuum step lies 0.21 ± 0.05 V from that of the stack with no layer, for an unknown cause. So the zero of these shifts is unsure by about that much, and those from the blank were mostly more negative than the measured ones. This layer's mean shift is negative from the blank and positive from the stack with no layer, so the calculation doesn't show which way it moves a threshold.", "threshold_shift_of_all_cells_V": {"mean": -0.078, "standard_error": 0.097, "cells": 120, "mean_from_the_stack_with_no_layer": 0.145}, "r2SCAN": {"vacuum_step_hafnia_less_silica_eV": 0.227, "slab_gap_eV": 3.281, "highest_filled_state_shares": {"O": 0.96, "Si": 0.0, "Hf": 0.04, "C": 0.0, "Be": 0.0}, "lowest_empty_state_shares": {"O": 0.57, "Si": 0.34, "Hf": 0.08, "C": 0.0, "Be": 0.01}, "threshold_shift_V": -1.865, "largest_force_left_eV_per_angstrom": 0.083, "dopants": {"Be": {"effective_coordination_number": 3.19, "oxygen_bond_angstrom": 1.606, "share_of_its_oxygens_on_Si": 0.83, "share_of_its_oxygens_on_Hf": 0.33}, "C": {"effective_coordination_number": 2.49, "oxygen_bond_angstrom": 1.222, "share_of_its_oxygens_on_Si": 0.0, "share_of_its_oxygens_on_Hf": 0.6}}, "Si_O_Si_bridges": 41, "oxygens_on_one_Si": 13, "O_O_bonds": 0}, "HSE06_on_that_structure": {"vacuum_step_hafnia_less_silica_eV": 0.219, "slab_gap_eV": 4.29}, "structure_from_the_learned_potentials": {"cell_angstrom": [10.5, 10.5, 28.0], "elements": "O O Si O Si O Si O O O O Si O Si O O Si O O O O O O Si O O O O Si O O O Si Si Si O O Si O O Si O Si O O Si Si O O Si O Si Si O Si Si O O O O O O O O O O O Si O O Si Si O O Hf Hf O O O Hf Hf O O O O Hf Hf O Hf O Hf Hf O O O O O O O Hf Hf O O O O O O O O O Hf Hf O O O Hf Hf O O Hf O Hf O O O O Hf O Hf Hf O Hf Hf O O O O O Hf O Hf O O O C O Be O O Be O O C O", "tags": "0000110011101101010100000011000010000101101100111010111101000110010010101112212211121221222121112122111121111221121212222122211122211222121212211111111111", "positions_angstrom": [[2.664, 7.051, 7.58], [5.564, 3.476, 8.051], [6.219, 0.589, 7.081], [2.446, 10.055, 8.991], [4.423, 4.111, 11.834], [6.7, 10.053, 10.219], [6.163, 3.412, 6.55], [1.375, 8.033, 5.547], [10.46, 7.971, 12.02], [6.77, 6.483, 10.103], [0.459, 0.125, 12.476], [8.824, 4.387, 7.368], [4.957, 5.636, 11.853], [8.069, 5.229, 14.418], [7.292, 1.156, 8.193], [0.677, 5.423, 11.344], [5.41, 6.345, 6.057], [4.196, 7.123, 9.909], [6.736, 7.254, 5.748], [10.426, 9.824, 10.148], [0.376, 8.959, 7.798], [8.032, 5.595, 8.048], [9.531, 3.603, 8.609], [0.558, 3.048, 8.631], [3.46, 4.846, 8.629], [6.916, 9.828, 6.346], [5.243, 3.29, 13.003], [7.472, 2.026, 10.924], [0.179, 8.973, 6.2], [4.008, 6.889, 5.363], [3.392, 2.081, 8.651], [5.607, 4.732, 5.733], [1.269, 3.903, 11.539], [7.649, 8.38, 6.538], [3.836, 6.4, 8.507], [9.908, 4.815, 6.228], [5.872, 1.86, 6.084], [10.046, 9.52, 11.713], [5.21, 6.528, 7.656], [1.356, 7.67, 9.9], [0.212, 1.492, 13.331], [7.77, 8.082, 8.149], [5.457, 6.92, 10.96], [9.369, 6.811, 9.938], [9.162, 8.438, 5.901], [3.307, 0.58, 8.029], [7.982, 6.786, 9.106], [1.206, 1.371, 14.6], [0.499, 2.914, 12.574], [0.934, 4.253, 6.122], [2.809, 4.04, 12.038], [4.21, 3.451, 8.915], [7.198, 0.958, 9.8], [9.166, 9.19, 14.582], [1.095, 9.142, 9.212], [9.768, 7.728, 14.882], [0.987, 2.714, 5.501], [4.74, 3.366, 10.439], [1.383, 4.032, 7.652], [1.86, 5.415, 5.489], [4.829, 0.07, 7.777], [1.166, 3.115, 10.113], [8.449, 9.681, 12.096], [2.594, 0.757, 6.574], [7.766, 3.491, 6.569], [9.096, 1.377, 13.623], [0.278, 0.039, 5.693], [2.464, 6.873, 5.96], [8.907, 6.567, 14.109], [0.528, 1.597, 7.882], [0.23, 6.899, 10.82], [1.073, 1.298, 6.352], [3.381, 5.208, 15.022], [2.932, 7.712, 17.185], [9.778, 5.461, 17.775], [2.422, 8.779, 22.216], [0.952, 8.782, 20.823], [5.961, 8.62, 17.364], [8.922, 8.79, 20.616], [2.424, 1.778, 22.216], [10.036, 8.798, 18.024], [0.907, 9.677, 16.802], [8.043, 9.124, 17.744], [1.276, 0.031, 22.637], [2.237, 1.635, 17.674], [2.423, 5.276, 22.214], [10.34, 3.529, 21.101], [9.433, 1.968, 16.996], [7.677, 5.281, 22.2], [3.721, 7.028, 22.586], [5.086, 7.03, 21.11], [4.366, 1.884, 18.168], [3.72, 0.029, 22.591], [7.952, 4.324, 18.315], [5.093, 3.517, 19.009], [4.995, 6.883, 19.023], [8.923, 1.78, 20.618], [6.473, 5.486, 14.473], [0.955, 5.278, 20.818], [5.084, 0.03, 21.113], [6.178, 5.266, 18.555], [8.648, 4.63, 15.875], [4.564, 0.038, 18.872], [4.008, 10.212, 15.897], [3.668, 8.784, 20.63], [4.275, 2.291, 15.98], [10.366, 7.039, 18.916], [6.741, 2.673, 15.042], [5.763, 4.561, 16.815], [6.198, 8.781, 20.817], [5.087, 3.529, 21.11], [2.115, 6.488, 15.824], [0.942, 5.276, 16.789], [6.2, 1.778, 20.824], [6.336, 1.455, 17.321], [10.342, 7.03, 21.099], [4.179, 8.56, 18.4], [8.973, 7.033, 22.568], [6.53, 0.028, 22.635], [7.675, 8.781, 22.202], [8.926, 5.282, 20.615], [5.038, 4.198, 15.01], [1.276, 3.53, 22.637], [8.972, 0.033, 22.579], [3.672, 1.777, 20.63], [10.333, 0.062, 19.012], [0.304, 1.886, 18.381], [3.921, 7.767, 14.131], [7.678, 1.779, 22.206], [10.338, 0.033, 21.103], [3.72, 3.525, 22.586], [5.672, 0.828, 15.536], [7.77, 2.984, 16.832], [6.2, 5.281, 20.816], [6.531, 3.533, 22.631], [1.279, 7.027, 22.632], [7.398, 6.996, 17.99], [8.971, 3.531, 22.572], [2.151, 0.427, 16.023], [3.672, 5.276, 20.63], [7.367, 2.369, 13.027], [0.954, 1.781, 20.821], [6.532, 7.032, 22.63], [10.491, 3.743, 18.904], [7.136, 8.227, 17.712], [0.873, 7.466, 14.644], [6.991, 9.219, 11.487], [5.928, 8.172, 11.832], [9.66, 7.379, 16.515], [8.359, 10.224, 13.729], [6.05, 8.482, 14.693], [8.266, 4.085, 13.255], [5.0, 8.112, 14.385], [6.802, 0.442, 13.868]]}, "structure_after_r2SCAN": {"cell_angstrom": [10.5, 10.5, 28.0], "elements": "O O Si O Si O Si O O O O Si O Si O O Si O O O O O O Si O O O O Si O O O Si Si Si O O Si O O Si O Si O O Si Si O O Si O Si Si O Si Si O O O O O O O O O O O Si O O Si Si O O Hf Hf O O O Hf Hf O O O O Hf Hf O Hf O Hf Hf O O O O O O O Hf Hf O O O O O O O O O Hf Hf O O O Hf Hf O O Hf O Hf O O O O Hf O Hf Hf O Hf Hf O O O O O Hf O Hf O O O C O Be O O Be O O C O", "tags": "0000110011101101010100000011000010000101101100111010111101000110010010101112212211121221222121112122111121111221121212222122211122211222121212211111111111", "positions_angstrom": [[2.664, 7.051, 7.58], [5.564, 3.476, 8.051], [6.219, 0.589, 7.081], [2.446, 10.055, 8.991], [4.37, 4.169, 11.812], [6.514, 10.19, 10.231], [6.163, 3.412, 6.55], [1.375, 8.033, 5.547], [10.343, 8.107, 11.975], [6.743, 6.491, 10.092], [0.366, 0.289, 12.389], [8.824, 4.387, 7.368], [4.904, 5.69, 11.816], [7.991, 5.488, 14.316], [7.292, 1.156, 8.193], [0.654, 5.531, 11.338], [5.41, 6.345, 6.057], [4.175, 7.164, 9.884], [6.736, 7.254, 5.748], [10.375, 9.913, 10.097], [0.376, 8.959, 7.798], [8.032, 5.595, 8.048], [9.531, 3.603, 8.609], [0.558, 3.048, 8.631], [3.46, 4.846, 8.629], [6.916, 9.828, 6.346], [5.178, 3.379, 12.997], [7.416, 2.12, 10.938], [0.179, 8.973, 6.2], [4.008, 6.889, 5.363], [3.392, 2.081, 8.651], [5.607, 4.732, 5.733], [1.226, 4.01, 11.507], [7.649, 8.38, 6.538], [3.836, 6.4, 8.507], [9.908, 4.815, 6.228], [5.872, 1.86, 6.084], [9.947, 9.661, 11.666], [5.21, 6.528, 7.656], [1.328, 7.75, 9.928], [0.132, 1.646, 13.257], [7.77, 8.082, 8.149], [5.433, 6.963, 10.938], [9.343, 6.844, 9.929], [9.162, 8.438, 5.901], [3.307, 0.58, 8.029], [7.963, 6.787, 9.105], [1.181, 1.602, 14.475], [0.378, 3.07, 12.503], [0.934, 4.253, 6.122], [2.76, 4.114, 12.022], [4.21, 3.451, 8.915], [7.123, 1.057, 9.818], [9.172, 9.448, 14.462], [1.063, 9.2, 9.218], [9.718, 7.972, 14.752], [0.987, 2.714, 5.501], [4.705, 3.384, 10.444], [1.383, 4.032, 7.652], [1.86, 5.415, 5.489], [4.829, 0.07, 7.777], [1.177, 3.181, 10.098], [8.346, 9.849, 12.019], [2.594, 0.757, 6.574], [7.766, 3.491, 6.569], [9.026, 1.538, 13.572], [0.278, 0.039, 5.693], [2.464, 6.873, 5.96], [8.799, 6.844, 13.986], [0.528, 1.597, 7.882], [0.181, 7.0, 10.828], [1.073, 1.298, 6.352], [3.362, 5.454, 15.002], [2.863, 8.003, 17.022], [9.68, 5.979, 17.686], [2.259, 9.396, 22.05], [0.788, 9.399, 20.656], [5.954, 9.434, 17.102], [8.759, 9.407, 20.449], [2.261, 2.394, 22.049], [10.051, 9.337, 17.832], [1.056, 10.181, 16.779], [8.078, 9.722, 17.402], [1.113, 0.647, 22.47], [2.12, 2.241, 17.587], [2.26, 5.892, 22.047], [10.176, 4.145, 20.934], [9.279, 2.478, 16.922], [7.513, 5.897, 22.034], [3.558, 7.644, 22.419], [4.923, 7.646, 20.944], [4.194, 2.466, 18.176], [3.556, 0.645, 22.425], [7.806, 4.981, 18.24], [4.894, 4.191, 18.873], [4.94, 7.566, 18.797], [8.76, 2.396, 20.452], [6.38, 5.674, 14.306], [0.791, 5.894, 20.651], [4.92, 0.646, 20.946], [6.018, 5.868, 18.388], [8.545, 5.025, 15.805], [4.383, 0.595, 18.74], [3.952, 10.402, 16.049], [3.505, 9.4, 20.464], [4.156, 2.433, 15.931], [10.258, 7.604, 18.772], [6.677, 2.876, 15.076], [5.75, 4.867, 16.699], [6.035, 9.397, 20.65], [4.924, 4.145, 20.943], [2.052, 6.767, 15.71], [0.847, 5.646, 16.715], [6.037, 2.394, 20.657], [6.205, 2.011, 17.449], [10.178, 7.646, 20.932], [4.044, 9.154, 18.067], [8.81, 7.649, 22.402], [6.367, 0.644, 22.468], [7.512, 9.397, 22.035], [8.763, 5.898, 20.449], [4.988, 4.409, 14.934], [1.113, 4.146, 22.47], [8.808, 0.649, 22.412], [3.509, 2.393, 20.463], [10.205, 0.603, 18.841], [0.18, 2.438, 18.26], [3.671, 8.072, 13.915], [7.514, 2.395, 22.04], [10.175, 0.649, 20.937], [3.557, 4.142, 22.419], [5.716, 0.971, 15.788], [7.596, 3.49, 16.87], [6.037, 5.897, 20.649], [6.368, 4.15, 22.465], [1.115, 7.643, 22.465], [7.235, 7.658, 17.672], [8.808, 4.148, 22.405], [2.254, 0.979, 15.974], [3.509, 5.892, 20.463], [7.293, 2.542, 13.092], [0.791, 2.397, 20.654], [6.369, 7.648, 22.463], [10.33, 4.287, 18.791], [7.109, 8.892, 17.416], [0.801, 7.669, 14.487], [6.894, 9.336, 11.46], [5.896, 8.227, 11.788], [9.625, 7.772, 16.398], [8.274, 10.444, 13.714], [5.853, 8.446, 14.608], [8.202, 4.257, 13.238], [4.779, 8.25, 14.236], [6.763, 0.584, 14.042]]}, "run_times": ["melt and quench of 2 cells with the learned potential PET-MAD, 64 runs (154 atoms): 2,190 to 4,213 s each on 4 vCPUs (AMD EPYC, Intel Xeon).", "r²SCAN relaxation, 121 runs (154 atoms): 111 to 4,008 s each on 16 vCPUs (AMD EPYC, Intel Xeon).", "HSE06 single point, 4 runs (154 atoms): 328 to 388 s each on 16 vCPUs (AMD EPYC)."]}